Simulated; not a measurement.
{"formula": "La2SnTe", "space_group": "R-3m", "property": "Bader charges", "method": {"name": "r²SCAN+rVV10, with Bader's analysis of the density", "program": "our DFT code", "known_error": "In our tests on over 100 crystals, our DFT code's and VASP's mean charges of an element differed by 0.01 e in the median, and by about 0.3 e at most, in perchlorates, where our DFT code's match a calculation with all the electrons."}, "notes": ["A Bader charge is not an oxidation state: in a salt it's usually smaller, and in an alloy it also counts how the atoms share the space.", "Our own script averages the atoms' charges, and gives any maximum of the density on a bond between two like atoms of a non-metal or metalloid to those atoms.", "Electrons between the atoms, as in an electride, count as an atom's unless the density has a maximum there.", "The values leave out spin–orbit coupling."], "caution": "The crystal's structure or ground state is in some doubt; see the notes after the results.", "values": {"mean_charges_e": {"La": 1.53, "Sn": -1.74, "Te": -1.33}, "mean_basin_volumes_Å3": {"La": 25.2, "Sn": 45.0, "Te": 44.7}}, "structure": {"cell": {"a": 4.625, "c": 22.687}, "sites": [["La", "6c", 0, 0, 0.2538], ["Sn", "3a", 0, 0, 0], ["Te", "3b", 0, 0, 0.5]], "relaxed_in": "r²SCAN+rVV10", "starting_structure": "a calculated one from the Alexandria database"}, "ground_state": {"method": "r²SCAN+rVV10", "program": "our DFT code", "energy_above_hull_meV_per_atom": 21, "magnetic_order": "none"}, "notes_on_the_results": {"notes": ["The remaining notes are on the crystal's structure and ground state.", "Another structure of this formula, one from Alexandria in space group C2/c, lies 9 meV per atom below the crystal."]}, "run_times": {"this_property": ["Our DFT code, r²SCAN+rVV10 single point with Bader charges (4 atoms, 1,728 k-points): 24 s on 4 vCPUs (AMD EPYC)."]}}